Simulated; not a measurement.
{"formula": "As2O5", "space_group": "P2_12_12_1", "property": "relaxed structure and ground state", "method": {"name": "rVV10", "program": "VASP 6.6.1", "in_general": "The crystal is relaxed with density functional theory in VASP, a plane-wave PAW code, using rVV10, a nonlocal van der Waals functional, with spin. DFT starts from a learned potential's guess (PET-MAD or PET-OMat) where that lies near the starting structure, and from the starting structure too where the guess goes far. A few collinear magnetic orders are tried wherever a moment survives, and the relaxation keeps the starting symmetry unless such an order lowers it. All this is at 0 K, for perfectly ordered crystals, without zero-point energy, spin–orbit coupling or a Hubbard U. VASP gives the energies, forces and stresses, and our own optimiser moves the atoms and the cell, with the stress corrected for the finite cutoff."}, "structure": {"cell": {"a": 4.739, "b": 8.561, "c": 8.853}, "sites": [["As", "4a", 0.1115, 0.0299, 0.284], ["As", "4a", 0.1198, 0.6538, 0.9015], ["O", "4a", 0.0525, 0.0014, 0.4765], ["O", "4a", 0.0825, 0.3235, 0.5345], ["O", "4a", 0.1555, 0.1197, 0.7528], ["O", "4a", 0.1919, 0.5246, 0.3236], ["O", "4a", 0.2158, 0.2212, 0.2477]], "relaxed_in": "rVV10", "starting_structure": "a measured one from the Crystallography Open Database", "before_relaxation": {"space_group": "P2_12_12_1", "cell": {"a": 4.626, "b": 8.45, "c": 8.646}, "sites": [["As", "4a", 0.116, 0.0326, 0.2836], ["As", "4a", 0.1216, 0.6525, 0.9015], ["O", "4a", 0.05, 0.0061, 0.4743], ["O", "4a", 0.0951, 0.3166, 0.5403], ["O", "4a", 0.1329, 0.1061, 0.7547], ["O", "4a", 0.1683, 0.5155, 0.3324], ["O", "4a", 0.2112, 0.2257, 0.251]]}}, "values": {"volume_Å3_per_atom": 12.83, "density_g_per_cm3": 4.25, "formation_energy_eV_per_atom": -1.095, "band_gap_eV": 1.44, "least_direct_gap_eV": 1.46, "magnetic_order": "none"}, "measured": ["Measured at an unlisted temperature: a = 4.626 Å, b = 8.450 Å and c = 8.646 Å (Jansen, Angewandte Chemie, 1977; COD 9012846). The relaxed volume is 6.3% larger. In the measured cell, the relaxed fractional coordinates put every atom within 0.16 Å of its measured place."], "notes_on_the_results": {"notes": ["Relaxed As₂O₅: space group P2_12_12_1, 28 atoms in the primitive cell, 12.83 Å³ per atom, 4.25 g/cm³", "Neighbours: As1 has 4 O (1 at 1.71, 1 at 1.72 and 2 at 1.74 Å) [AsO₄ tetrahedron, angles 99 to 119°]. As2 has 6 O at 1.83 to 1.91 Å [AsO₆ octahedron, angles 82 to 98°]. O1, O2, O3, O4 and O5 have 2 As at 1.71 to 1.91 Å (121 to 133° apart).", "Formation energy: −1.095 eV per atom, from grey As (space group R-3m) and O₂ molecules.", "Magnetism: no moments survive from a start with parallel spins.", "Band gap (rVV10): 1.44 eV, indirect, from the zone-boundary point k = (0, 0.5, 0.5) to Γ. The least direct gap is 1.46 eV, at Γ. Here k is in the reciprocal axes of the conventional cell."]}, "run_times": {"this_calculation": ["VASP, rVV10 single point, 2 runs (28 atoms): 99 s (16 k-points, spin-polarised, light settings) and 2.5 min (60 k-points) on 32 vCPUs.", "The learned potential PET-OMat, finite-difference Hessian to precondition DFT's relaxation (28 atoms): 17 s on 4 vCPUs (AMD EPYC).", "VASP, rVV10 relaxation (28 atoms, 16 k-points, 4 steps): 4.2 min on 32 vCPUs (AMD EPYC).", "VASP, rVV10 single point with band energies (28 atoms, 24 k-points, bands at 62 k-points): 4.5 min on 32 vCPUs (AMD EPYC).", "Together these used 6.9 vCPU-hours."]}}